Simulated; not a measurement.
{"formula": "YF3", "space_group": "P6_3/m", "property": "point defect", "of": {"defect": "Ca on Y's site"}, "method": {"name": "DD-RSH-CAM supercell at one k-point, with the atoms held where r²SCAN left them after a search in PBEsol, and corrected for its size", "program": "VASP 6.6.1, with our DFT code for the band gap and the permittivities, and pydefect 0.10.1 for the correction", "known_error": "Four deep acceptors' levels were 0.4 to 1.2 eV deeper than measured."}, "notes": ["Charges from +1 to −1 were calculated, in a supercell of 72 atoms whose images lie 10.2 Å apart. There, at one mean-value k-point, away from Γ, VASP relaxed eleven defect structures with PBEsol, and then, with r²SCAN, the best at each charge that the defect held. A relaxation stops, often at its first step in the second functional, once it is predicted to gain under 4 meV more in the first or 8 meV in the second, and that gain is counted. One that runs out of steps may have up to 50 meV left. The size correction (after Kumagai and Oba) uses a static permittivity of 6.4 to 9.0 by axis.", "Only the nearest neighbours are listed, so longer bonds may be left out.", "In our tests on seven alkali halides, DD-RSH-CAM's gap was within 0.45 eV of the measured one in five, and 0.8 and 1.3 eV too wide in the two fluorides. So this gap may be too wide, and levels may lie nearer one edge or both than is given.", "The remaining notes are on the crystal's structure and ground state.", "The gap of a halide in r²SCAN is typically 25 to 35% too narrow, by our tests."], "structure": {"cell": {"a": 5.872, "c": 3.576}, "sites": [["Y", "2c", "1/3", "2/3", 0.25], ["F", "6h", 0.4053, 0.0855, 0.25]], "relaxed_in": "r²SCAN", "starting_structure": "a calculated one from the Open Quantum Materials Database"}, "values": {"host_band_gap_eV": 14.29, "stable_charges": [0, -1], "further_charges_may_be_stable": true, "transition_levels": [{"charges": "0/-1", "above_valence_band_eV": 3.75, "below_conduction_band_eV": 10.54}]}, "ground_state": {"method": "r²SCAN", "program": "our DFT code", "energy_above_hull_meV_per_atom": 18, "magnetic_order": "none"}, "notes_on_the_results": {"notes": ["VASP then ran DD-RSH-CAM on three of the defect's structures and on the perfect cell, with the atoms held. Those are the states that were stable in r²SCAN or might become so, and the hybrid hasn't tested any other charge. The valence-band top is the perfect cell's highest level, moved by r²SCAN's step from its k-point to the true top, and the gap of 14.3 eV is DD-RSH-CAM's by our DFT code. DD-RSH-CAM's share of exact exchange falls from 100% at short range to 42% at long range, which is the inverse of the crystal's electronic permittivity, and is half way between at 0.3 Å.", "As the Fermi level rises through the gap, the defect's charge goes from 0 to −1. (0/−1) lies 3.75 eV above the valence-band top and 10.54 eV below the conduction-band bottom. No positive state was found to be stable in the gap (but no starting structure put a second hole into the first one's distortion).", "Counting from the valence-band top, the study from r²SCAN's energies, in HSE06's gap of 10.4 eV, has (0/−1) at 2.53 eV. That puts (0/−1) 7.90 eV below HSE06's conduction-band bottom. That study's energy at a charge of 0 isn't plain r²SCAN's, whose self-interaction tends to spread a carrier. The trapped hole's energy is taken from its orbital, as calculated in the same structure without that carrier.", "At a charge of −1, it has 9 F at 2.33 to 2.41 Å, where Y had 9 F at 2.28 to 2.33 Å. At a charge of 0, with one unpaired electron and 96% of the atoms' spin on two F, it has 9 F at 2.26 to 2.44 Å, where Y had 9 F at 2.28 to 2.33 Å.", "With self-interaction taken out, the study in r²SCAN traps a hole 2.53 eV from the valence-band top, at a charge of 0. Methods can differ by half an eV or more on such a carrier, even on one structure.", "The remaining notes are on the crystal's structure and ground state.", "The crystal lies 18 meV per atom above another structure of this formula, a measured one (COD 4124705) in space group Pnma."]}, "run_times": {"this_property": ["Our DFT code, r²SCAN DFPT permittivity and Born charges with their ground state (8 atoms, 112 k-points, further k-points of its own for the field's response): 10 s on 4 vCPUs (AMD EPYC).", "Our DFT code, RPA@r²SCAN dielectric matrix at one q-point with its ground state (8 atoms, 12 k-points, 959 empty bands, 150 eV screening cutoff): 11 s on 16 vCPUs (Intel Xeon).", "Our DFT code, DD-RSH-CAM single point (8 atoms, 96 k-points): 15 s on 16 vCPUs (Intel Xeon).", "Our DFT code, DD-RSH-CAM's screened stand-in single point with band energies (8 atoms, 96 k-points, bands at 1 k-point): 17 s on 16 vCPUs (AMD EPYC).", "Our DFT code, r²SCAN single point (8 atoms, 112 k-points): 5 s on 4 vCPUs (AMD EPYC).", "Our DFT code, HSE06 single point with band energies (8 atoms, 96 k-points, bands at 1 k-point): 14 s on 16 vCPUs (AMD EPYC).", "Our DFT code, r²SCAN single point with band energies (8 atoms, 200 k-points, bands at 4 k-points): 6 s on 4 vCPUs (AMD EPYC).", "Our DFT code, r²SCAN DFPT Γ-point phonons, permittivity and Born charges with their ground state (8 atoms, 112 k-points, further k-points of its own for the field's response): 13 s on 16 vCPUs (AMD EPYC).", "pydefect, finite-size charge corrections, 19 runs: 2 to 4 s each on 4 vCPUs, summing to 48 s.", "Its runs, timed or not, include those on the perfect crystal, and the semilocal search for the defect's structures."]}}